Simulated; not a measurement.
{"formula": "Fe2MnSb", "space_group": "Fm-3m", "property": "magnetic ground state among collinear orders", "method": {"name": "r²SCAN", "program": "dft", "known_error": "On metals of V to Ni other than oxides and halides in our tests, it told rightly whether a magnet has a net moment or is an antiferromagnet in 82 of 96, made strong magnets' net moments 14% too large on average, and gave moments to 13 of 22 that have no magnetic order. Its competing phases and elements may have used any of our builds. Put on one zero, their energies agreed within 0.13 meV per atom in nine of ten, but about one magnetic run in fifty ended in another state."}, "notes": ["The moments are spins alone, and a site's is that within a sphere whose radius is about 0.4 of its atom's shortest bond.", "The values with spin–orbit coupling rest on a further run, with no atom moved and the spins started along c. All the others leave it out.", "r²SCAN puts the magnetic metals Cr, Fe and Co too low in energy beside many of their compounds, so one that has been made can seem unstable, most of all where that element is among its competing phases.", "Plain r²SCAN's moments in the antiferromagnetic metals that we tested were about right where the measured ones are large, but 1 to 2 μB too high where those are about 2 μB or less. Plain r²SCAN also gives moments, small or large, to many metals that have no magnetic order."], "caution": "Some of these results are doubtful; see the notes after them.", "structure": {"cell": {"a": 6.064}, "sites": [["Fe", "8c", 0.25, 0.25, 0.25], ["Mn", "4a", 0, 0, 0], ["Sb", "4b", 0.5, 0.5, 0.5]], "relaxed_in": "r²SCAN", "starting_structure": "a calculated one from the Alexandria database"}, "values": {"magnetic_order": "antiferromagnetic", "kind_of_order_is_decided_in_this_method": true, "net_moment_μB_per_formula_unit": 0.0, "site_moments_μB": {"Fe": [2.18, -2.18], "Mn": [3.43, -3.43]}, "with_spin_orbit": {"sizes_of_spin_moments_μB": {"Fe": 2.17, "Mn": 3.43}}, "without_it_on_the_same_k_points": {"sizes_of_spin_moments_μB": {"Fe": 2.17, "Mn": 3.43}}, "list_of_orders": [{"order": "spins opposed in 1/4 of the Fe–Mn pairs at 2.60 Å and half of the Fe–Fe pairs at 3.01 Å", "energy_meV_per_magnetic_atom": -17.0}, {"order": "the ground state's order (spins opposed in half of the Fe–Mn pairs at 2.60 Å and 1/3 of the Fe–Fe pairs at 3.01 Å)", "energy_meV_per_magnetic_atom": -16.5}, {"order": "parallel spins", "energy_meV_per_magnetic_atom": 0}, {"order": "Fe opposed to Mn (spins opposed in all of the Fe–Mn pairs at 2.60 Å and none of the Fe–Fe pairs at 3.01 Å)", "energy_meV_per_magnetic_atom": 159}]}, "ground_state": {"method": "r²SCAN", "program": "dft", "energy_above_hull_meV_per_atom": 282}, "notes_on_the_results": {"notes": ["By their coarse meshes of k-points, the list's energies can be several meV off.", "Spins are opposed in half of the Fe–Mn pairs at 2.63 Å and in 1/3 of the Fe–Fe pairs at 3.03 Å. The spins form (100) layers 1.5 Å apart, two up and two down.", "This is the lowest state found from 12 collinear starts. The list's distances and energies, per Fe or Mn atom, are from rougher runs with fewer k-points, on the structure relaxed from parallel spins. With the two compared states relaxed and with the full k-points, this state lies 33 meV per Fe or Mn atom below parallel spins. The order that is lowest in the list has no final run to set against this one, so the pattern of the opposed spins is in doubt. The list leaves out further states, from +10.8 up.", "By our own fit to the orders' energies, the couplings compete. So a non-collinear order, which this search leaves out, may be lower.", "In its magnetic order, a distortion strains the crystal by up to 1.3% and shifts atoms by up to 0.07 Å, which is averaged out in the structure that is given."]}}